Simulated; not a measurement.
{"formula": "FeRhIr2", "space_group": "Pmm2", "property": "Mössbauer parameters", "of": {"nucleus": "193Ir"}, "method": {"name": "r²SCAN", "program": "dft", "known_error": "These runs use the DFT code's usual PAW data, as the ground state did."}, "notes": ["The hyperfine field rests on the calculated magnetic order, leaves out its orbital and dipolar parts, which can be as large, and isn't given as a value. It has hardly been tested at this nucleus, and may be several times off.", "Spin–orbit coupling is left out, which can move the gradients at and beside Ir. In our tests it moved some heavy elements' by next to nothing, and Bi's in Bi₂Se₃ by over half.", "The gradients are those of the magnetic state, whose order, uneven filling of the orbitals or slight distortion can give a site a gradient or an asymmetry that the structure's symmetry forbids.", "Where the asymmetry is near 1, the signs and Vzz's axis say little.", "The remaining notes are on the crystal's structure and ground state.", "r²SCAN puts the magnetic metals Cr, Fe and Co too low in energy beside many of their compounds, so one that has been made can seem unstable, most of all where that element is among its competing phases.", "r²SCAN can give a metal moments that are too large, or that the real one lacks, and can choose the wrong order."], "structure": {"cell": {"a": 2.716, "b": 3.761, "c": 5.352}, "sites": [["Fe", "1a", 0, 0, 0], ["Rh", "1d", 0.5, 0.5, 0.244], ["Ir", "1a", 0, 0, 0.5007], ["Ir", "1d", 0.5, 0.5, 0.7509]], "relaxed_in": "r²SCAN", "starting_structure": "a calculated one from the Alexandria database"}, "values": {"sites": {"Ir1": {"isomer_shift_mm_per_s": 0.47, "quadrupole_splitting_mm_per_s": -0.58, "Vzz_1e21_V_per_m2": -3.31, "asymmetry": 0.9, "Vzz_axis": "along c (towards a neighbouring Fe)", "contact_hyperfine_field_T": null}, "Ir2": {"isomer_shift_mm_per_s": 0.46, "quadrupole_splitting_mm_per_s": 0.8, "Vzz_1e21_V_per_m2": 4.53, "asymmetry": 0.95, "Vzz_axis": "along b", "contact_hyperfine_field_T": null}}, "mean_isomer_shift_mm_per_s": 0.46}, "ground_state": {"method": "r²SCAN", "program": "dft", "energy_above_hull_meV_per_atom": 53, "magnetic_order": "antiferromagnetic"}, "notes_on_the_results": {"notes": ["The parameters are for atoms at rest. Velocities are for the γ ray of 73 keV. The splitting has the sign of eQVzz, for the ground level's tabulated quadrupole moment Q of +751 mb (Stone, IAEA, INDC(NDS)-0833, 2021). A site's number counts its element's sites in the structure's order.", "At Ir1 the calculation gives a contact hyperfine field of size 0.9 T.", "At Ir2 the calculation gives a contact hyperfine field of size 45.6 T.", "By Löwdin's projections in the DFT code, Ir1's d orbitals hold 7.88 electrons, and dxy + dx²−y² − (dxz + dyz)/2 − dz² is −0.12, with z along the axis of Vzz; Ir2's d orbitals hold 7.94 electrons, and dxy + dx²−y² − (dxz + dyz)/2 − dz² is −0.02, with z along the axis of Vzz. These counts move charge from anions to cations, so they compare only between sites with like neighbours, and to about 0.03 electron. A positive imbalance makes Vzz more positive, but uneven p orbitals, which aren't counted, often outweigh it.", "The isomer shift is against Ir metal, from the density at the nucleus by a straight line that is fitted to the measured shifts of 7 sites. So few sites make the known error itself unsure, and five of them are complex ions, which we calculated in salts of our own choice."]}, "run_times": {"this_property": ["r²SCAN single point with electric field gradients (8 atoms, 3,520 k-points, spin-polarised): 71 s on 16 vCPUs (Intel Xeon).", "r²SCAN single point with electric field gradients on a coarser k-mesh as a check (8 atoms, 1,632 k-points, spin-polarised): 48 s on 16 vCPUs (Intel Xeon).", "r²SCAN single point (8 atoms, 792 k-points, spin-polarised): 46 s on 16 vCPUs (Intel Xeon).", "Together these used 44 vCPU-minutes."]}}